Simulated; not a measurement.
{"formula": "NaLi2TiBr6", "space_group": "P1", "property": "orbital make-up of the electronic states", "method": {"name": "r²SCAN+U+rVV10 (U = 1.4 eV on Ti), with Löwdin's projections of the states", "program": "our DFT code", "known_error": "In our tests on eleven compounds of Cr to Ni, VASP's U, which acts on other orbitals than our DFT code's, gave the d states 1 to 9 points more of the valence edge, in one made the lowest empty state another band's, and moved the d states' centre up by up to 0.4 eV and the anion's p down by up to 0.6 in the five where those were compared, while another choice of orbitals often changes a share by 10 to 60% of itself."}, "notes": ["Our DFT code projects the states on free atoms' orbitals, made orthogonal by Löwdin's method, and our own script averages over energy, so counts and shares are approximate.", "A shell's centre is the mean energy of the middle 80% of its filled states, over all its element's atoms, and its marks are the means around their 10% and 90% points. Its count includes its share of the bonds, so a formally empty shell has one too.", "Energies are from the valence-band top, and states are counted down to −17 eV. A shell may have gaps between its marks, so its centre is a mean and needn't be a level. Weight in a distant band can pull a mark far out, and the centre too.", "The U lowers the filled states of the shell that it acts on and raises the empty ones, so these figures depend on its size.", "The shares of the highest filled and the lowest empty state are means over any states that are degenerate with them. Those within 0.3 eV can differ, since a flatter band nearby can outweigh that state.", "The rest of the states lies in shells that aren't named, such as most elements' outer s, or in no orbital, as between the atoms. Most metals' empty p shells aren't projected on, so their neighbours' counts and shares take in part of that weight.", "These states are calculated without spin–orbit coupling, which would split Br 4p.", "The remaining notes are on the crystal's structure and ground state.", "In our tests on five chlorides and bromides, the gap in r²SCAN with a U was up to 1.5 eV too narrow.", "r²SCAN+U+rVV10 can choose the wrong magnetic order, or give one to a crystal that really has none.", "A U can give moments to a compound with one d electron that really has none, as it does the metal SrVO₃, and VO₂, whose ions really pair.", "With a U, an order of the d orbitals can distort a crystal far more than it really does."], "caution": "The crystal's structure or ground state is in some doubt; see the notes after the results.", "structure": {"cell": {"a": 6.75, "b": 6.764, "c": 7.385, "alpha": 90.24, "beta": 117.11, "gamma": 119.59}, "sites": [["Na", "1a", 0, 0, 0], ["Li", "1a", 0.6059, 0.3013, 0.9105], ["Li", "1a", 0.6259, 0.8168, 0.4377], ["Ti", "1a", 0.9842, 0.4923, 0.4726], ["Br", "1a", 0.1258, 0.2427, 0.6976], ["Br", "1a", 0.1307, 0.4326, 0.2195], ["Br", "1a", 0.4598, 0.8889, 0.6972], ["Br", "1a", 0.5214, 0.0933, 0.2178], ["Br", "1a", 0.7908, 0.6993, 0.2188], ["Br", "1a", 0.8144, 0.5726, 0.6988]], "relaxed_in": "r²SCAN+U+rVV10 (U = 1.4 eV on Ti)", "starting_structure": "a calculated one from the Alexandria database"}, "values": {"filled_shells": {"Ti 3d": {"electrons_per_atom": 2.4, "centre_eV": -2.13, "lower_mark_eV": null, "upper_mark_eV": -0.1}, "Br 4p": {"electrons_per_atom": 5.6, "centre_eV": -2.4, "lower_mark_eV": -3.8, "upper_mark_eV": -1.2}}, "shares_within_0.3_eV_of_the_valence_band_top_percent": {"Ti 3d": 71, "Br 4p": 27, "the rest": 2}, "shares_within_0.3_eV_of_the_conduction_band_bottom_percent": {"Ti 3d": 87, "Br 4p": 11, "the rest": 2}, "shares_of_the_highest_filled_state_percent": {"Ti 3d": 67, "Br 4p": 32, "the rest": 1}, "shares_of_the_lowest_empty_state_percent": {"Ti 3d": 87, "Br 4p": 9, "the rest": 4}, "other_spins_edge_below_the_valence_band_top_eV": 1.0, "other_spins_edge_above_the_conduction_band_bottom_eV": 0.68, "top_and_bottom_have_opposite_spins": false}, "ground_state": {"method": "r²SCAN+U+rVV10", "program": "our DFT code", "energy_above_hull_meV_per_atom": 25, "magnetic_order": "ferromagnetic", "kind_of_order_is_decided_in_this_method": false}, "notes_on_the_results": {"notes": ["Part of Ti 3d lies far down, among the s bands, which pull its lower mark down to −5.5 eV, so that isn't given as a value.", "The remaining notes are on the crystal's structure and ground state.", "The crystal's structure is within 0.1 Å of space group R3.", "The crystal's relaxation began in space group R3 with 10 atoms in the primitive cell, and didn't keep that symmetry.", "The magnetic order is undecided, since the lowest states are too close to rank with confidence.", "The gap depends on the order: in r²SCAN+U+rVV10 and on the same k-points, another state, with opposed spins and no net moment, has a gap that is 0.15 eV wider.", "The electrons with a U may settle in several states, and this is the lowest that a search found in this cell."]}, "run_times": {"this_property": ["Our DFT code, r²SCAN+U+rVV10 single point with density of states (10 atoms, 100 k-points, 990-point k-mesh for the density of states, spin-polarised): 3.6 min on 16 vCPUs (Intel Xeon)."]}}